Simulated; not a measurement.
{"formula": "CsPaN2", "space_group": "R-3m", "property": "Bader charges", "method": {"name": "r²SCAN, with Bader's analysis of the density", "program": "our DFT code", "known_error": "In our tests on over 100 crystals, our DFT code's and VASP's mean charges of an element differed by 0.01 e in the median, and by about 0.3 e at most, in perchlorates, where our DFT code's match a calculation with all the electrons."}, "notes": ["A Bader charge is not an oxidation state: in a salt it's usually smaller, and in an alloy it also counts how the atoms share the space.", "Our own script averages the atoms' charges, and gives any maximum of the density on a bond between two like atoms of a non-metal or metalloid to those atoms.", "The values leave out spin–orbit coupling.", "The remaining notes are on the crystal's structure and ground state.", "Few compounds of Pa have been made, so a missing competing phase is likelier than usual.", "The gap in r²SCAN is typically 20 to 30% too narrow, by our tests.", "With spin–orbit coupling a gap in r²SCAN is usually too narrow, so it needn't be nearer the real one than the gap without."], "structure": {"cell": {"a": 3.626, "c": 21.227}, "sites": [["Cs", "3a", 0, 0, 0], ["Pa", "3b", 0, 0, 0.5], ["N", "6c", 0, 0, 0.2145]], "relaxed_in": "r²SCAN", "starting_structure": "a calculated one from the Alexandria database"}, "values": {"mean_charges_e": {"Cs": 0.73, "Pa": 2.52, "N": -1.63}, "mean_basin_volumes_Å3": {"Cs": 30.4, "Pa": 17.7, "N": 16.2}}, "ground_state": {"method": "r²SCAN", "program": "our DFT code", "energy_above_hull_meV_per_atom": 0, "magnetic_order": "none"}, "run_times": {"this_property": ["Our DFT code, r²SCAN single point with Bader charges (4 atoms, 500 k-points): 15 s on 4 vCPUs (Intel Xeon)."]}}